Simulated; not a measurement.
{"formula": "Pd12SnBi3", "space_group": "P4/mmm", "property": "optical response and colour of a metal", "method": {"name": "r²SCAN", "program": "dft", "known_error": "In our tests on 21 metals, its reflectance near 633 nm missed the measured one by 4 percentage points in the median, but by 19 to 28 in copper, TiN and AuAl₂, and in an earlier test by 38 in VN."}, "notes": ["The spectrum is that of independent particles, without local fields or spin–orbit coupling. The free electrons' damping isn't calculated, but taken as 0.1 eV. The transitions between bands are smeared by 0.1 eV, and their lifetimes, which would smooth peaks and dips, are left out.", "A reflectance is a flat surface's at normal incidence, and the colour is that of its mirror reflection in daylight. They and ε are means over polarisations. The film is free-standing and has that mean ε, and the sunlight is AM1.5G. The sphere is far smaller than the wavelength, and a value for a range is a mean over photon energy.", "The lowest plasmon is taken as the first energy at which ε₁ rises through zero with an ε₂ under 2, or under 5 if that zero is sharp. The strongest peak of energy loss can lie far higher. Over 8 eV ε₁ often grazes zero, so the plasmon can be many eV wide, and another zero could have counted. Its energy hasn't been tested against measurement."], "structure": {"cell": {"a": 4.08, "c": 16.282}, "sites": [["Pd", "1a", 0, 0, 0], ["Pd", "1b", 0, 0, 0.5], ["Pd", "2g", 0, 0, 0.2471], ["Pd", "4i", 0, 0.5, 0.1188], ["Pd", "4i", 0, 0.5, 0.3734], ["Sn", "1c", 0.5, 0.5, 0], ["Bi", "1d", 0.5, 0.5, 0.5], ["Bi", "2h", 0.5, 0.5, 0.2461]], "relaxed_in": "r²SCAN", "starting_structure": "a calculated one from the Alexandria database"}, "values": {"unscreened_plasma_energy_of_free_electrons_eV": 3.65, "least_unscreened_plasma_energy_over_polarisations_eV": 3.23, "polarisation_of_plasmon_and_onset": "across c", "lowest_plasmon_eV": 20.39, "interband_onset_eV": null, "reflectance_percent": {"450 nm": 65, "550 nm": 65, "633 nm": 67, "650 nm": 67}, "permittivity_at_633_nm": {"ε1": -8.1, "ε2": 36}, "interband_ε2": {"0.5 eV": 43, "0.75 eV": 21, "1 eV": 25, "1.25 eV": 32, "1.5 eV": 34, "2 eV": 34, "3 eV": 11, "5 eV": 7.2}, "plasmonic_quality_−ε1/ε2_at_633_nm": 0.23, "colour_CIELAB": {"L*": 85, "a*": 1, "b*": 1, "C*": 1}, "sunlight_absorbed_by_an_opaque_piece_percent": 38, "daylight_through_a_10_nm_film_percent": 15, "width_of_hyperbolic_range_eV": 0.0, "absorption_of_a_small_sphere_in_water_um2_per_um3": {"400 to 700 nm": 13, "700 to 1350 nm": 3.4}, "mean_interband_ε2_from_800_to_2500_nm": 28}, "ground_state": {"method": "r²SCAN", "program": "dft", "energy_above_hull_meV_per_atom": 21, "magnetic_order": "none"}, "notes_on_the_results": {"notes": ["The free electrons' plasma energy is 3.65 eV (3.8 across c and 3.2 along c). The plasmon is given for light polarised across c, where the crystal conducts best. That polarisation's ε₁ first rises through zero at 0.84 eV, but with an ε₂ of 25 that is too damped to count as a plasmon. The lowest zero that is sharp, or has little loss, is the plasmon at 20.39 eV.", "Up to 8 eV, the mean ε₂ of the transitions between bands has a local peak of 45 at 1.8 eV. For light polarised across c, the ε₂ of the transitions between bands is already over 1 at 0.3 eV, the lowest energy that is looked at, so no onset is given. A clear window, in which it stays under 1 just above the plasmon, is looked for only where the plasmon lies under 5 eV.", "The absorption of a small sphere of it in water has no strong, clear peak between 0.5 and 5 eV, but rises to 66 μm² per μm³ by 5 eV. The sphere's plasmon needs ε₁ near −3.5 and a small ε₂."]}, "run_times": {"this_property": ["r²SCAN single point with independent-particle optics (16 atoms, 256 k-points, 128-point k-mesh for the optics, 283 bands, k·p interpolation between the k-points): 3.8 min on 4 vCPUs (AMD EPYC)."]}}